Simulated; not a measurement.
{"formula": "In3AlSb4", "space_group": "P-43m", "property": "point defect", "of": {"defect": "Mn on In's site"}, "method": {"name": "HSE06 supercell at one k-point, with the atoms held where r²SCAN+rVV10 left them after a search in PBEsol, and corrected for its size", "program": "VASP 6.6.1, with our DFT code for the band gap and the permittivities, and pydefect 0.10.1 for the correction", "known_error": "Twelve levels of V to Ni in five semiconductors, none an oxide or halide, lay 0.2 eV too near the valence band on average and up to 0.75."}, "notes": ["Charges from +4 to −4 were calculated, in a supercell of 48 atoms whose images lie 11.1 Å apart. There, at one mean-value k-point, away from Γ, VASP relaxed 43 defect structures with PBEsol, and then, with r²SCAN+rVV10, the best at each charge that the defect held. A relaxation stops, often at its first step in the second functional, once it is predicted to gain under 4 meV more in the first or 8 meV in the second, and that gain is counted. One that runs out of steps may have up to 50 meV left. The size correction (after Kumagai and Oba) uses a static permittivity of 15.2.", "Where Mn has a partly filled d or f shell, its levels are less sure, since its structures and spins are r²SCAN's, and a hybrid too can misplace such a shell.", "Only the nearest neighbours are listed, so longer bonds may be left out.", "The remaining notes are on the crystal's structure and ground state.", "Without spin–orbit coupling, a narrow gap in r²SCAN+rVV10 of a compound of Sb, Te, Hg or Tl can be too wide as well as too narrow.", "With spin–orbit coupling a gap in r²SCAN+rVV10 is usually too narrow, so it needn't be nearer the real one than the gap without."], "caution": "Some of these results are doubtful; see the notes after them.", "structure": {"cell": {"a": 6.427}, "sites": [["In", "3c", 0, 0.5, 0.5], ["Al", "1a", 0, 0, 0], ["Sb", "4e", 0.2415, 0.2415, 0.2415]], "relaxed_in": "r²SCAN+rVV10", "starting_structure": "an ordered model of a disordered alloy, made by putting other elements into a structure from the Materials Project or the Crystallography Open Database and relaxing it with the learned potential PET-OMat"}, "values": {"host_band_gap_eV": 0.84, "stable_charges": [0, -1], "further_charges_may_be_stable": true, "transition_levels": [{"charges": "0/-1", "above_valence_band_eV": null, "below_conduction_band_eV": null}]}, "ground_state": {"method": "r²SCAN+rVV10", "program": "our DFT code", "energy_above_hull_meV_per_atom": 6, "magnetic_order": "none"}, "notes_on_the_results": {"notes": ["VASP then ran HSE06 on three of the defect's structures and on the perfect cell, with the atoms held. Those are the states that were stable in r²SCAN or might become so, and the hybrid hasn't tested any other charge. The valence-band top is the perfect cell's highest level, moved by r²SCAN's step from its k-point to the true top, and the gap of 0.8 eV is HSE06's by our DFT code. These values leave out spin–orbit coupling, which narrows the ground state's gap by 0.21 eV.", "As the Fermi level rises through the gap, the defect's charge goes from 0 to −1. (0/−1) isn't settled: at a charge of 0, a further hole may well be held like the one before it, but this method can't show by how much. It isn't known whether the defect can turn positive.", "Counting from the valence-band top, the study from r²SCAN+rVV10's energies, in the same gap, has (0/−1) not settled.", "At a charge of −1, with five unpaired electrons and 95% of the atoms' spin on one Mn, it has 4 Sb at 2.71 Å, where In had 4 Sb at 2.82 Å.", "These further numbers aren't settled. By HSE06's own states, at +1, 0 and −1, (0/−1) lies 0.13 eV inside the valence band. The energy of so spread a hole depends on the cell. At its one k-point, the perfect crystal's highest filled level lies 0.55 eV below the valence-band top, and the hole gains up to 0.08 eV by exchange with itself.", "The remaining notes are on the crystal's structure and ground state.", "Another structure of this formula, one built by analogy with a form of In₃GaSb₄, in space group I-42m, lies 5 meV per atom below the crystal."]}, "run_times": {"this_property": ["Our DFT code, r²SCAN single point, 2 runs (8 atoms): 11 s (32 k-points) and 18 s (128 k-points) on 4 vCPUs (Intel Xeon).", "Our DFT code, r²SCAN single point with band energies, 3 runs (8 atoms, 5×5×5 k-mesh): from 14 s (bands at 4 k-points) to 20 s (bands at 36 k-points) on 4 vCPUs (Intel Xeon), summing to 49 s.", "Our DFT code, HSE06 single point with band energies (8 atoms, 54 k-points, bands at 2 k-points): 29 s on 16 vCPUs (AMD EPYC).", "Our DFT code, r²SCAN DFPT Γ-point phonons, permittivity and Born charges with their ground state (8 atoms, 128 k-points, 128-point k-mesh for the density and further k-points of its own for the field's response): 39 s on 16 vCPUs (AMD EPYC).", "pydefect, finite-size charge corrections, 46 runs: 2 to 4 s each on 4 vCPUs (Intel Xeon), summing to 1.7 min.", "Its runs, timed or not, include those on the perfect crystal, and the semilocal search for the defect's structures."]}}